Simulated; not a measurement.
{"formula": "C6H7NO2", "space_group": "P-1", "property": "spin–orbit splittings at the band edges", "method": {"name": "r²SCAN with spin–orbit coupling", "program": "dft", "known_error": "In our tests on 11 semiconductors with no atom heavier than tellurium, r²SCAN's split-off energies were typically 5% under the measured ones (in Carrier and Wei, arXiv:cond-mat/0403409), while its gaps are usually too narrow, and its spin splittings have had only one test against measurement (Sakano et al., arXiv:1205.3005)."}, "notes": ["The bands, and so the gap, were made self-consistent with spin–orbit coupling, with no atom moved.", "The crystal has an inversion, which with time reversal keeps every level twofold, so no band's spins are split.", "Coordinates of k are in the reciprocal axes of the conventional cell.", "The remaining notes are on the crystal's structure and ground state.", "In a crystal of molecules, the gap in r²SCAN+rVV10 was typically 35 to 45% narrower than by G₀W₀ in our tests."], "values": {"r²SCAN_gap_without_the_coupling_eV": 3.99, "r²SCAN_gap_with_the_coupling_eV": 3.99, "valence_top_at": "zone-boundary point k = (0.5, 0, 0.5)", "conduction_bottom_at": "Γ", "valence_spin_splitting_meV": 0, "valence_spin_splitting_coefficient_α_eV_Å": 0, "conduction_spin_splitting_meV": 0, "conduction_spin_splitting_coefficient_α_eV_Å": 0}, "structure": {"cell": {"a": 6.229, "b": 6.771, "c": 7.525, "alpha": 84.8, "beta": 69.85, "gamma": 66.7}, "sites": [["C", "2i", 0.0315, 0.2066, 0.1704], ["C", "2i", 0.0675, 0.2247, 0.9781], ["C", "2i", 0.1775, 0.1991, 0.4464], ["C", "2i", 0.2032, 0.226, 0.2391], ["C", "2i", 0.4041, 0.2631, 0.1103], ["C", "2i", 0.428, 0.2753, 0.9202], ["H", "2i", 0.0627, 0.7869, 0.082], ["H", "2i", 0.1285, 0.8208, 0.7335], ["H", "2i", 0.1603, 0.5871, 0.4583], ["H", "2i", 0.2675, 0.0268, 0.4672], ["H", "2i", 0.2879, 0.2892, 0.6295], ["H", "2i", 0.4142, 0.7017, 0.1846], ["H", "2i", 0.4597, 0.719, 0.8413], ["O", "2i", 0.0706, 0.7388, 0.4352], ["O", "2i", 0.2978, 0.3148, 0.4924], ["N", "2i", 0.2627, 0.2565, 0.8544]], "relaxed_in": "r²SCAN+rVV10", "starting_structure": "a measured one from the Crystallography Open Database"}, "ground_state": {"method": "r²SCAN+rVV10", "program": "dft", "energy_above_hull_meV_per_atom": 205, "magnetic_order": "none"}, "notes_on_the_results": {"notes": ["Without the coupling, neither edge is a threefold level that lies clear of the other bands, so no split-off energy is given.", "The remaining notes are on the crystal's structure and ground state.", "Its volume ends 5% smaller than in the measured structure from which it began. The calculation leaves out thermal and zero-point expansion.", "Another structure of this formula, a measured one (COD 2238639) in space group P2_1/c, made of separate C₆H₇O₂N molecules whose atoms are bonded differently, lies 73 meV per atom below the crystal."]}, "run_times": {"this_property": ["r²SCAN single point, 2 runs (32 atoms): 5 s (48 k-points) and 11 s (168 k-points) on 16 vCPUs (Intel Xeon).", "r²SCAN single point with band energies, 3 runs (32 atoms, 48 k-points): from 8 s (bands at 44 k-points) to 14 s (bands at 154 k-points) on 16 vCPUs, summing to 31 s.", "r²SCAN+SOC single point with band energies (32 atoms, 48 k-points, with a search for the band edges): 6.8 min on 16 vCPUs (AMD EPYC).", "Together these used 2.0 vCPU-hours."]}}